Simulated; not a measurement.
{"guest": "Cu", "face": "NiAl(100)", "about": "Cu in place of Ni, from the face inwards. That bears on whether it gathers at the face of a growing film of NiAl, or is buried in it. The face was cut from the crystal with a = 2.88 Å, with Al outermost.", "method": "Plane-wave PAW DFT in VASP 6.6.1, with its usual datasets at 450 eV. rev-vdW-DF2 made the structures, from the proposals of the learned potential PET-MAD. RPBE, BEEF-vdW and r²SCAN+rVV10 are single points on those, with all lengths scaled to each one's own lattice. The face is an ideal one, in a small cell with no other defect, and energies are electronic unless they say otherwise. The slab is Al40Ni32, 11.5 Å thick with its lowest 24 atoms held, in a cell of 0.66 nm² by 25 Å. Its k-mesh is 3×3 for structures and 4×4 shifted for energies, which are extrapolated from a Gaussian smearing of 0.2 eV, and have a dipole correction. The slab's runs have no spin, and each state was tested for a magnet from one start in rev-vdW-DF2. Against rev-vdW-DF2's, lengths are +1.3% in RPBE, +0.7% in BEEF-vdW, -0.7% in r²SCAN+rVV10. The guest is counted from solid Cu, and the atom that it replaces from ferromagnetic solid Ni, which needn't be in equilibrium with this compound.", "search": "One Ni atom was replaced in each of 2 of its planes. At each site, PET-MAD relaxed 32 starts up to 1.5 Å off the site, and DFT the lowest one or two that stayed within 2.4 Å of it and left the other atoms on theirs. Any structure in which whole planes of the film had slid was set aside, even if lower, since these values are for the unfaulted film. The guest may be lower between the atoms, on top of the face, or where a neighbour has filled the site, none of which is sought here, and nor is any barrier.", "known_errors": ["Our check against measurements, mostly quoted ones, had only lone atoms in pure metals, with no halogen and only two on a lattice site. It added the interstitials' zero-point energies. For the deepest H's energy against the enthalpy of solution in the bulk, in 14 cases (H), rev-vdW-DF2 was off by a mean 0.11 eV (24% of their mean size), and by 21% in the changes between them, which met our mark. The first figure is 42% in RPBE, 52% in BEEF-vdW and 23% in r²SCAN+rVV10. For the face's state against the deepest, beside the enthalpy of segregation, in 15 cases (C, S, Si and H), rev-vdW-DF2 was off by a mean 0.29 eV (23% of their mean size), and by 56% in the changes between them, which missed our mark. The first figure is 25% in RPBE, 25% in BEEF-vdW and 30% in r²SCAN+rVV10. Those on a lattice site were off by 0.70 eV (50%) and 0.75 eV (79%), against measurements that we had marked beforehand as weak.", "In random samples, the differences between a case's states and tops moved by a mean 0.01 eV (1% of their mean size) and at most 0.10 eV, in 174 cases, with two more k-points each way in rev-vdW-DF2. Lone atoms' formation energies then moved by a mean 0.01 eV (1% of their mean size) and at most 0.14 eV, in 171 cases. The Bader charges' grid wasn't tested.", "Our DFT code, a second code with its own datasets, differed on the energies between states and tops by a mean 0.02 eV (1% of their mean size) and at most 0.14 eV, in 122 cases, and in r²SCAN+rVV10 by a mean 0.02 eV (1% of their mean size) and at most 0.15 eV, in 122 cases. It didn't repeat the formation energies.", "On lattice sites, a larger slab moved those differences in rev-vdW-DF2 by a mean 0.11 eV (13% of their mean size) and at most 0.53 eV, in 18 cases, and the formation energies by a mean 0.09 eV (5% of their mean size) and at most 0.59 eV, in 20 cases.", "Between the atoms, a larger slab moved those differences in rev-vdW-DF2 by a mean 0.08 eV (4% of their mean size) and at most 0.37 eV, in 9 cases, and the formation energies by a mean 0.05 eV (4% of their mean size) and at most 0.20 eV, in 9 cases.", "With three times the starts, on the same potential, 1 of 119 states and 1 of 15 tops were new or over 0.05 eV lower."], "sites": [{"site_under_the_outermost_atoms_Å": 1.4, "the_guest_lies": "in the site", "formation_energy_eV": {"rev-vdW-DF2": 0.88, "RPBE": 0.86, "BEEF-vdW": 0.9, "r²SCAN+rVV10": 0.89, "range": "0.04 eV, 5% of their mean size", "signs": "agree"}, "energy_over_that_at_4.3_Å_eV": {"rev-vdW-DF2": -0.01, "RPBE": 0.0, "BEEF-vdW": -0.01, "r²SCAN+rVV10": 0.02, "range": "0.03 eV, of values near zero", "signs": "too near zero to tell"}, "in_rev-vdW-DF2": {"move_off_the_site_Å": 0.11, "height_over_the_clean_face's_outermost_atoms_Å": -1.47, "nearest_neighbours_Å": {"Al": [2.51, 2.51, 2.51, 2.51, 2.53, 2.53, 2.53, 2.53], "Ni": [2.81, 2.87, 2.87, 2.87, 2.87]}, "bader_charge_e": -1.33, "largest_move_of_a_film_atom_Å": 0.06, "it_and_its_neighbours_Å": "Cu 0.00 0.00 -1.47; Al 2.08 0.00 -2.87; Al 0.00 -2.09 -2.87; Al 0.00 2.09 -2.87; Al -2.09 0.00 -2.87; Al 0.00 -2.03 0.04; Al 0.00 2.03 0.04; Al -2.03 0.00 0.04; Al 2.03 0.00 0.04; Ni 0.00 0.00 -4.28; Ni 2.03 2.03 -1.36; Ni 2.03 -2.03 -1.36; Ni -2.03 -2.03 -1.36; Ni -2.03 2.03 -1.36"}}, {"site_under_the_outermost_atoms_Å": 4.3, "the_guest_lies": "in the site", "formation_energy_eV": {"rev-vdW-DF2": 0.89, "RPBE": 0.86, "BEEF-vdW": 0.91, "r²SCAN+rVV10": 0.87, "range": "0.05 eV, 6% of their mean size", "signs": "agree"}, "in_rev-vdW-DF2": {"move_off_the_site_Å": 0.02, "height_over_the_clean_face's_outermost_atoms_Å": -4.29, "nearest_neighbours_Å": {"Al": [2.52, 2.52, 2.52, 2.52, 2.53, 2.53, 2.53, 2.53], "Ni": [2.85, 2.88, 2.88, 2.88, 2.88, 2.89]}, "bader_charge_e": -1.3, "largest_move_of_a_film_atom_Å": 0.05, "it_and_its_neighbours_Å": "Cu 0.00 0.00 -4.29; Al 2.06 0.00 -5.74; Al 0.00 -2.06 -5.74; Al 0.00 2.06 -5.74; Al -2.06 0.00 -5.74; Al -2.07 0.00 -2.83; Al 2.07 0.00 -2.83; Al 0.00 2.07 -2.83; Al 0.00 -2.07 -2.83; Ni 0.00 0.00 -7.14; Ni 2.03 -2.03 -4.30; Ni 2.03 2.04 -4.30; Ni -2.04 -2.03 -4.30; Ni -2.04 2.04 -4.30; Ni 0.00 0.00 -1.39"}}], "doubts": ["Some of these results are doubtful; see the notes after them."], "notes_on_the_results": {"doubts": ["The clean slab may be a magnet, as its test with spin gave no usable energy."]}, "run_times": ["rev-vdW-DF2 single points on a crystal at several volumes in VASP, 3 runs (1 to 2 atoms): 356 to 406 s each on 16 vCPUs (AMD EPYC).", "RPBE single points on a crystal at several volumes in VASP, 3 runs (1 to 2 atoms): 24 to 41 s each on 16 vCPUs (AMD EPYC).", "BEEF-vdW single points on a crystal at several volumes in VASP, 3 runs (1 to 2 atoms): 333 to 385 s each on 16 vCPUs (AMD EPYC).", "r²SCAN+rVV10 single points on a crystal at several volumes in VASP, 3 runs (1 to 2 atoms): 81 to 106 s each on 16 vCPUs (AMD EPYC).", "a search with the learned potential PET-MAD, 3 runs (72 atoms): 48 to 85 s each on 16 vCPUs (AMD EPYC, Intel Xeon).", "rev-vdW-DF2 relaxation of a slab in VASP, with the learned potential PET-MAD choosing the steps, 4 runs (72 atoms): 341 to 659 s each on 16 vCPUs (AMD EPYC, Intel Xeon).", "rev-vdW-DF2 single point on a slab in VASP, with Bader's charges by critic2, 3 runs (72 atoms): 460 to 683 s each on 16 vCPUs (AMD EPYC, Intel Xeon).", "RPBE, BEEF-vdW and r²SCAN+rVV10 single points on a slab in VASP, 3 runs (72 atoms): 2,121 to 3,442 s each on 16 vCPUs (AMD EPYC, Intel Xeon).", "rev-vdW-DF2 test for spin in VASP, 3 runs (72 atoms): 4,296 to 5,121 s each on 16 vCPUs (AMD EPYC, Intel Xeon)."]}